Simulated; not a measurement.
{"formula": "Zn0.622Sn0.378S", "space_group": "F-43m", "property": "random alloy", "of": {"alloy": "Zn1-xSnxS", "x": 0.378}, "method": {"name": "r²SCAN on a special quasirandom cell of 90 atoms, at 0 K and without the entropy of mixing; the gap is HSE06's without spin–orbit coupling, self-consistent on one k-point, plus what a dense mesh adds in the end members, and with degenerate band edges averaged", "program": "The DFT code, and icet 4.0 for the arrangement", "known_error": "In our tests on 14 alloys of tetrahedral semiconductors, the gap (with spin–orbit coupling, where that was calculated) was on average 0.2 eV narrower than the measured one (mostly at low temperature); and six alloys' interaction parameters lay on average 0.03 eV from those fitted to phase diagrams, usually above."}, "notes": ["The distances are means over each shared site's 4 nearest atoms in the structure that is given, and leave out any bond that the cell has formed since."], "caution": "Some of these results are doubtful; see the notes after them.", "structure": {"cell": {"a": 5.677}, "sites": [[{"Zn": 0.622, "Sn": 0.378}, "4a", 0, 0, 0], ["S", "4c", 0.25, 0.25, 0.25]], "relaxed_in": "r²SCAN", "starting_structure": "one between the relaxed ZnS and SnS, both begun in the structure of ZnS, which is a measured one from the Crystallography Open Database"}, "values": {"band_gap_eV": 1.88, "band_gap_with_spin_orbit_eV": null, "gap_type": null, "bowing_at_this_x_eV": null, "end_members_gaps_in_this_structure_eV": {"ZnS": 3.38, "SnS": 0.47}, "mixing_energy_meV_per_atom": -7.4, "interaction_parameter_eV_per_shared_site": -0.063, "formation_energy_eV_per_atom": -0.653, "density_g_per_cm3": 4.28, "volume_Å3_per_atom": 22.79, "volume_above_vegards_law_percent": -6.3, "mean_lengths_of_the_given_structures_bonds_Å": {"Zn–S": 2.36, "Sn–S": 2.84}}, "ground_state": {"method": "r²SCAN", "program": "dft", "energy_above_hull_meV_per_atom": 142}, "notes_on_the_results": {"notes": ["The cell didn't keep the structure that is given, since its atoms moved up to 2.1 Å from their sites, the atoms of one kind of site moved 0.29 Å together and it was strained by 4%, so its values are those of a distorted form.", "The valence top has only 3% of its weight at Γ and the conduction bottom has only 9% of its weight at Γ, unlike an end member's, so the gap counts as neither direct nor indirect. It may be narrower in a larger cell.", "The gap with spin–orbit coupling has no value, since the valence top's levels lie 0.17 eV apart in this cell, and the coupling moves them differently. Taken as it stands, the coupling's change of −0.06 eV would give 1.82 eV.", "The bowing has no value, since a band edge is unlike the end members'. Taken as they stand, the gaps would give 9.29 eV.", "That figure is of the gap at Γ, which is 3.38 eV in ZnS and 5.19 in SnS.", "By a learned potential, SnS would distort in this structure and gain 254 meV per atom. Its energy and volume leave that out, while the alloy's cell was free to distort, so the mixing energy may be too low, and the departure from Vegard's law may be the distortion's.", "Among measured and predicted phases the hull is of ZnS (F-43m) and SnS (Pnma), and lies 149 meV per atom below the end members in this structure, from which the mixing energy is taken.", "The structure is the supercell's average, in ZnS's symmetry, and the atoms lie up to 2.07 Å from its sites. A learned potential took the relaxation's first steps, and DFT finished it.", "The formation energy is relative to grey Sn, hcp Zn and orthorhombic S₈."]}, "run_times": {"this_property": ["r²SCAN single point, 3 runs (2 atoms): from 5 s (6×6×6 k-mesh, spin-polarised) to 6 s (360 k-points) on 4 vCPUs, summing to 16 s.", "r²SCAN relaxation (2 atoms, 6×6×6 k-mesh, 4 steps): 4 s on 4 vCPUs (Intel Xeon).", "r²SCAN single point with band energies, 3 runs (2 atoms): from 4 s (6×6×6 k-mesh, bands at 2 k-points) to 5 s (6×6×6 k-mesh, bands at 68 k-points) on 4 vCPUs, summing to 13 s.", "The learned potential PET-MAD, first guess at the structure, which DFT may not use (2 atoms): 8 s on 4 vCPUs (AMD EPYC).", "r²SCAN single point, 6 runs (2 atoms): from 5 s (5×5×5 k-mesh, spin-polarised) to 11 s (360 k-points) on 4 vCPUs, summing to 37 s.", "r²SCAN relaxation, 3 runs (2 atoms): from 5 s (5×5×5 k-mesh, 2 steps) to 7 s (9×9×9 k-mesh, 5 steps) on 4 vCPUs (AMD EPYC), summing to 18 s.", "r²SCAN relaxation (90 atoms, 2×2×2 k-mesh, 9 steps): 2.1 min on 16 vCPUs (AMD EPYC).", "r²SCAN single point with band energies, 3 runs (2 atoms): from 4 s (7×7×7 k-mesh, bands at 6 k-points) to 6 s (45 k-points, bands at 3 k-points) on 4 vCPUs (Intel Xeon), summing to 15 s.", "r²SCAN single point with band energies (90 atoms, 1 k-point, bands at 4 k-points): 18 s on 16 vCPUs (AMD EPYC).", "The learned potential PET-MAD, relaxations of the shaken end members, with the choice of their supercell (90 atoms): 3.4 min on 4 vCPUs (AMD EPYC).", "HSE06 single point with band energies, 2 runs (2 atoms, bands at 3 k-points): 6 s (6×6×6 k-mesh) and 8 s (45 k-points) on 16 vCPUs (AMD EPYC).", "HSE06 single point with band energies, 2 runs (2 atoms, bands at 3 k-points): 5 s (6×6×6 k-mesh) and 7 s (45 k-points) on 16 vCPUs (AMD EPYC).", "icet and the learned potential PET-MAD, search for a special quasirandom structure, and its relaxation to start DFT from (90 atoms): 3.2 min on 4 vCPUs (AMD EPYC).", "r²SCAN+SOC single point with band energies (2 atoms, 45 k-points, bands at 3 k-points): 5 s on 4 vCPUs (AMD EPYC).", "r²SCAN+SOC single point with band energies (2 atoms, 45 k-points, bands at 3 k-points): 9 s on 4 vCPUs (Intel Xeon).", "r²SCAN+SOC single point with band energies (90 atoms, 1 k-point, bands at 1 k-point): 52 s on 16 vCPUs (AMD EPYC).", "HSE06 single point with unfolded bands (90 atoms, 1 k-point, bands at 2 k-points): 23 min on 16 vCPUs (AMD EPYC).", "Together these used 7.6 vCPU-hours.", "Its runs, timed or not, include those on its pure end members."]}}